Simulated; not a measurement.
{"formula": "CuMn5Br12", "space_group": "C2/m", "property": "relaxed structure and formation energy", "method": {"name": "r²SCAN+U+rVV10 (U = 1.7 eV on Mn)", "program": "dft", "known_error": "On oxides and halides with a U in our tests, it missed measured formation enthalpies by 0.03 eV per atom and volumes by 2% on average. Its competing phases and elements may have used any of our builds. Put on one zero, their energies agreed within 0.13 meV per atom in nine of ten, but about one magnetic run in fifty ended in another state."}, "notes": ["A learned potential took the relaxation's first steps, and DFT finished it. No distortion of lower symmetry was looked for, except any that an order of spins or orbitals brings, so the crystal may be unstable against one.", "The hull is built from a list of measured and predicted phases of these elements, in the same method. Most of those were relaxed by a learned potential and then loosely by DFT, which in a few left the potential's cell as it was.", "The energies of the metals with a U, and of O₂, F₂ and Cl₂, each have a shift that is fitted to measured formation enthalpies.", "A label such as Mn1 counts that element's sites, in the structure's order.", "The formation energy is relative to fcc Cu, Mn's fitted energy and solid Br₂.", "Our list of phases has no other structure of this formula, so none was compared.", "r²SCAN binds monovalent Cu in halides too weakly against divalent Cu and the metal, by 0.3 to 0.5 eV for each Cu atom in our tests against measurement. So it makes the real CuCl, CuBr and CuI unstable, and halides with less Cu too stable.", "r²SCAN+U+rVV10 can choose the wrong magnetic order, or give one to a crystal that really has none."], "caution": "Some of these results are doubtful; see the notes after them.", "values": {"formation_energy_eV_per_atom": -1.105, "energy_above_hull_meV_per_atom": 14, "band_gap_eV": 0.48, "density_g_per_cm3": 4.54, "volume_Å3_per_atom": 26.37, "magnetic_order": "antiferromagnetic", "kind_of_order_is_decided_in_this_method": true, "net_moment_μB_per_formula_unit": 0.0, "dimensions_of_bonding": 2, "is_polar": false, "nearest_neighbours_Å": {"Cu–Br": 2.45, "Mn–Br": 2.65}, "neighbours": {"Cu": "6 Br (2 at 2.45 and 4 at 2.68 Å) [CuBr₆ octahedron]", "Mn1, Mn2 and Mn3": "6 Br at 2.65 to 2.76 Å [MnBr₆ octahedron, angles 84 to 94°]", "Br1 and Br3": "3 Mn at 2.67 to 2.70 Å", "Br2 and Br4": "1 Cu at 2.45 to 2.68 Å and 2 Mn at 2.65 to 2.76 Å"}, "shortest_distances_of_other_pairs_Å": {"Mn–Mn": 3.75, "Cu–Mn": 3.8}, "lowest_mixture_of_other_formulas": [{"formula": "MnBr2", "space_group": "P-3m1", "share_of_atoms": 0.833, "formation_energy_eV_per_atom": -1.259, "structure_is_from": "the Materials Project"}, {"formula": "CuBr2", "space_group": "C2/m", "share_of_atoms": 0.167, "formation_energy_eV_per_atom": -0.422, "structure_is_from": "the Materials Project"}], "energy_above_that_mixture_meV_per_atom": 14}, "structure": {"cell": {"a": 6.574, "b": 11.582, "c": 12.618, "beta": 81.1}, "sites": [["Cu", "2a", 0, 0, 0], ["Mn", "2d", 0, 0.5, 0.5], ["Mn", "4g", 0, 0.3278, 0], ["Mn", "4h", 0, 0.1675, 0.5], ["Br", "4i", 0.1298, 0, 0.6219], ["Br", "4i", 0.2718, 0, 0.113], ["Br", "8j", 0.1295, 0.3335, 0.6232], ["Br", "8j", 0.2064, 0.1643, 0.878]], "relaxed_in": "r²SCAN+U+rVV10 (U = 1.7 eV on Mn)", "before_relaxation": {"source": "a guess, made by putting other elements into another crystal's structure, and relaxing or resizing it with learned potentials", "space_group": "C2/m", "cell": {"a": 6.636, "b": 11.646, "c": 13.911, "beta": 90.67}, "sites": [["Cu", "2a", 0, 0, 0], ["Mn", "2d", 0, 0.5, 0.5], ["Mn", "4g", 0, 0.3275, 0], ["Mn", "4h", 0, 0.1667, 0.5], ["Br", "4i", 0.169, 0, 0.6089], ["Br", "4i", 0.3072, 0, 0.0995], ["Br", "8j", 0.1691, 0.3333, 0.609], ["Br", "8j", 0.1697, 0.1663, 0.8909]]}}, "notes_on_the_results": {"notes": ["Through its 6 Br, Cu shares edges with 6 Mn. Through their 6 Br, Mn1 and Mn3 each share edges with 6 Mn. Through its 6 Br, Mn2 shares edges with 3 Cu and 3 Mn.", "The strongest bonds, judged by their lengths, form layers, and the shortest contact between those is Br–Br at 3.85 Å.", "Occupations of the d shells' natural orbitals, out of 1 for each spin, with U = 1.7 eV on Mn: Mn1, majority 1.00 × 5 and minority 0.11, 0.10, 0.02 × 3; Mn2, majority 1.00 × 5 and minority 0.11, 0.10, 0.02 × 3; Mn3, majority 1.00 × 5 and minority 0.10 × 2, 0.02 × 3.", "The electrons with a U may settle in several states, and this is the lowest that a search found in this cell.", "Whether the band gap is direct is left open, since the calculated cell, of 36 atoms, is nearly 6 copies of a smaller one, whose bands it folds together.", "The crystal has moments on Cu, which has no U, and in our tests on such compounds the gap in r²SCAN+U+rVV10 was typically a third of HSE06's."]}, "run_times": {"relaxation_and_ground_state": ["The learned potential PET-OMat, first guess at the structure, which DFT may not use (18 atoms): 9 s on 4 vCPUs (AMD EPYC).", "r²SCAN+U+rVV10 single point, 2 runs (18 atoms, 16 k-points, spin-polarised): 42 s each on 4 vCPUs (Intel Xeon).", "r²SCAN+U+rVV10 single point, 62 runs (spin-polarised): from 5 s (18 atoms, 45 k-points, light settings) to 58 s (36 atoms, 25 k-points, light settings) on 16 vCPUs, summing to 23 min.", "r²SCAN+U+rVV10 search for the lowest filling of the orbitals (18 atoms, 9 k-points, spin-polarised, light settings): 3.2 min on 4 vCPUs (Intel Xeon).", "r²SCAN+U+rVV10 search for the lowest filling of the orbitals (36 atoms, 4 k-points, spin-polarised, light settings): 19 s on 16 vCPUs (Intel Xeon).", "r²SCAN+U+rVV10 relaxation, 6 runs (spin-polarised): from 13 s (18 atoms, 105 k-points, 2 steps) to 2.4 min (36 atoms, 48 k-points, 6 steps) on 16 vCPUs, summing to 5.9 min.", "r²SCAN+U+rVV10 single point with band energies, 3 runs (36 atoms, 48 k-points, spin-polarised): from 32 s (bands at 34 k-points) to 37 s (bands at 48 k-points) on 16 vCPUs, summing to 1.7 min.", "Together these used 8.5 vCPU-hours."]}}